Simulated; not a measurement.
{"material": "amorphous Fe₇₁W₁₅B₁₄", "nominal_atomic_percent": {"B": 14.0, "Fe": 71.0, "W": 15.0}, "how_its_cells_were_made": "The learned potential PET-OMat-S 1.0 cooled 4 melts of about 100 atoms (starting temperature 3400 to 4000 K) at 94 to 110 K/ps, with its pressure corrected to DFT's, to 45% of their starting temperature, and then to 300 K in a few ps. VASP, in r²SCAN at one k-point, with collinear spin from a ferromagnetic start, then relaxed each glass's atoms and volume at 0 K. So fast a quench leaves more disorder than a real glass has, and the composition may really crystallise or unmix.", "cell": "Number 1 of 4. One cell's values scatter about the glass's.", "atoms_in_the_cell": {"B": 14, "Fe": 71, "W": 15}, "structure": {"method": "A learned potential's quench, relaxed in r²SCAN by VASP.", "cubic_cell_side_angstrom": 10.511, "positions_angstrom": {"B": [[0.99, 0.01, 8.69], [1.6, 3.98, 1.77], [3.07, 4.79, 7.25], [1.14, 7.35, 6.45], [8.65, 1.37, 7.49], [8.84, 8.78, 1.45], [3.41, 4.4, 1.36], [1.72, 6.95, 2.43], [6.7, 3.64, 1.55], [8.98, 7.39, 8.31], [10.07, 1.67, 0.37], [0.55, 2.73, 5.63], [4.52, 2.26, 4.19], [4.25, 6.52, 3.96]], "Fe": [[9.36, 2.79, 2.55], [6.18, 6.82, 3.1], [3.04, 2.83, 2.76], [7.29, 3.06, 7.46], [7.12, 8.96, 5.19], [5.63, 8.3, 8.63], [3.65, 4.41, 9.53], [6.82, 1.08, 8.93], [7.22, 9.01, 2.7], [9.8, 4.67, 4.75], [7.59, 7.19, 9.83], [9.04, 2.74, 9.24], [8.33, 5.03, 8.64], [6.42, 3.43, 9.7], [6.94, 0.85, 6.34], [2.58, 7.98, 3.96], [4.43, 1.73, 6.33], [0.86, 10.19, 0.31], [6.54, 2.25, 3.1], [0.94, 3.44, 3.76], [3.0, 6.34, 5.64], [2.52, 0.48, 7.25], [7.47, 9.69, 0.18], [3.85, 7.17, 9.78], [10.23, 5.96, 7.39], [6.13, 3.12, 5.28], [7.68, 4.5, 3.33], [4.93, 8.0, 5.54], [9.93, 3.49, 7.22], [10.5, 1.0, 4.13], [8.04, 0.54, 3.66], [5.67, 0.37, 4.48], [0.59, 6.71, 4.45], [8.01, 4.97, 6.15], [2.29, 2.89, 7.29], [9.55, 0.13, 1.75], [4.47, 6.27, 7.46], [3.52, 10.02, 5.16], [9.51, 8.64, 10.04], [3.56, 3.89, 5.28], [8.23, 6.66, 4.19], [0.86, 4.38, 8.88], [10.01, 6.24, 10.06], [0.27, 8.04, 1.52], [1.3, 4.78, 6.04], [2.03, 6.3, 8.18], [2.93, 9.87, 9.29], [9.47, 0.41, 9.29], [5.06, 10.15, 10.11], [5.06, 10.19, 7.33], [8.29, 4.66, 0.62], [3.94, 6.52, 1.9], [5.9, 0.27, 1.74], [5.99, 5.5, 0.93], [1.41, 8.03, 9.63], [1.57, 10.09, 2.9], [0.16, 8.91, 7.87], [5.92, 5.73, 9.11], [2.48, 5.26, 3.35], [5.7, 7.99, 0.74], [9.12, 10.37, 5.91], [3.03, 0.9, 0.69], [4.19, 1.76, 8.88], [3.82, 0.64, 2.91], [0.22, 1.19, 7.01], [2.26, 1.54, 4.88], [10.48, 3.69, 0.49], [4.95, 3.84, 7.49], [7.09, 6.93, 7.19], [1.08, 1.77, 1.86], [8.22, 6.88, 1.64]], "W": [[4.8, 2.59, 0.88], [7.89, 9.38, 7.92], [1.89, 5.81, 0.51], [1.45, 1.9, 9.55], [7.77, 1.79, 0.76], [10.34, 5.51, 2.3], [8.73, 2.45, 5.25], [3.01, 8.42, 7.26], [5.02, 4.38, 3.1], [9.33, 7.78, 6.07], [2.86, 8.68, 1.17], [9.63, 8.92, 3.64], [5.8, 5.62, 5.37], [1.05, 9.46, 5.49], [4.72, 8.83, 3.1]]}}, "density": {"method": "The volume that VASP's r²SCAN gave after the learned potential's quench.", "known_error": "Against 31 measured amorphous metals it was 3% high on average, and its root-mean-square error in a change was 9%.", "g_per_cm3": 9.83}}